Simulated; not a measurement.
{"series": "The residual resistivity of HfN (rock salt) with defects, about 12 for each 100 of all the crystal's sites", "what_changes": "the defect", "about": "These values are gathered from the members' own records, and the series may have further members that aren't given here. A pair of members is compared in the methods that have both. The methods disagree on it if two put it in opposite orders, each by more than any stated margin, and it's otherwise too close to tell if one is within that margin. Signs are counted likewise. A percentage is null where the mean size is within the margin. Agreement between methods doesn't show that they're right.", "quantities": [{"quantity": "the residual resistivity, in µΩ·cm", "methods_and_checks": ["The Kubo–Greenwood formula on plane-wave DFT in VASP, with our own extrapolation from an added scattering rate η to none, in three random supercells of about 200 sites, with their atoms at rest after relaxations by a learned potential and then PBEsol. The cells' scatter leaves a value unsure by several per cent or more, in all the methods alike, so close members' order is unsure. We didn't calculate whether a crystal would hold so much disorder. We compared about 680 of our results with about 3 defects for each 100 sites, in PBEsol, with the dilute limit by another method and program, which they needn't match exactly. In hosts with ample carriers, about 530 defects with no spin gave a median of 0.99 times that limit, with four fifths between 0.78 and 1.22 times, and all between 0.3 and 2.5. Another 70 weak scatterers, whose limit is under 5 µΩ·cm, gave 0.8 to 2.3 times, and 34 that were run with spin 0.2 to 1.9. In semimetals and other hosts with few carriers, 46 gave 0.1 to 3.3 times. That leaves out the cases that we call unresolved and ten whose guests lay in another place, and no larger amount was compared. The functionals share these errors, so their spread is no bound on them. This method narrowly passed its lab check on crystals. r²SCAN (or PBEsol, for three with moments) was off by a factor of 1.32 on average, where our limit for passing is 1.35, against the measured residual resistivities of 21 crystals with 2 to 26% of vacancies or solutes. It gave 0.6 to 1.3 times the measured value, but 3.5 times for one nitride whose perfect crystal is unstable. It put in the right order all ten pairs that differ only in amount, and whose measured values differ by over 20%. None had interstitials or exchanged atoms, and none was of NiAl, TiN, Ru, Mo, Rh or Ir."], "members": [{"member": "Al on sites of Hf", "r²SCAN": 76.2, "PBEsol": 71.1, "LDA": 71.1}, {"member": "B on sites of N", "r²SCAN": 25.7, "PBEsol": 28.4, "LDA": 28.8}, {"member": "C on sites of N", "note": "Spin–orbit coupling, which these values lack, could matter for so weak a scatterer, as the cells have 5d atoms. We haven't sized it here, but in our other runs it raised some such defects' resistivities in other hosts by half or more.", "r²SCAN": 7.8, "PBEsol": 7.0, "LDA": 7.0}, {"member": "Cl on sites of N", "note": "In r²SCAN, PBEsol and LDA the cells differ so much that the value is over 15% unsure. In the relaxation up to 24% of a cell's atoms on sites moved by over 0.6 Å, so the lattice has partly rebuilt itself, and the name says only how it began. A cell changed its shape by 9%, which a film's surroundings might not allow. A relaxation stopped early, with forces of up to 0.36 eV/Å and pressures of up to 0.6 GPa.", "r²SCAN": 113.0, "PBEsol": 103.0, "LDA": 103.0}, {"member": "Cu on sites of Hf", "note": "In PBEsol and LDA the cells differ so much that the value is over 15% unsure. In r²SCAN the cells have so few levels near the Fermi level that the extrapolation is doubtful. In the relaxation up to 11% of a cell's atoms on sites moved by over 0.6 Å, so the lattice has partly rebuilt itself, and the name says only how it began. A relaxation stopped early, with forces of up to 0.11 eV/Å and pressures of up to 0.1 GPa.", "r²SCAN": 220.0, "PBEsol": 208.0, "LDA": 208.0}, {"member": "F on sites of N", "note": "In the relaxation up to 12% of a cell's atoms on sites moved by over 0.6 Å, so the lattice has partly rebuilt itself, and the name says only how it began. A cell changed its shape by 4%, which a film's surroundings might not allow.", "r²SCAN": 165.0, "PBEsol": 157.0, "LDA": 157.0}, {"member": "H on sites of N", "r²SCAN": 156.0, "PBEsol": 150.0, "LDA": 150.0}, {"member": "Mo on sites of Hf", "note": "Above about 300 µΩ·cm, localisation and the functionals' too small gaps matter, so the true value may be far higher. The methods differ by over 30%.", "r²SCAN": 325.0, "PBEsol": 250.0, "LDA": 243.0}, {"member": "O on sites of N", "r²SCAN": 25.5, "PBEsol": 23.1, "LDA": 22.8}, {"member": "Ru on sites of Hf", "note": "Above about 300 µΩ·cm, localisation and the functionals' too small gaps matter, so the true value may be far higher. A relaxation stopped early, with forces of up to 0.14 eV/Å and pressures of up to 0.1 GPa.", "r²SCAN": 537.0, "PBEsol": 452.0, "LDA": 446.0}, {"member": "S on sites of N", "r²SCAN": 48.5, "PBEsol": 45.3, "LDA": 45.7}, {"member": "Si on sites of Hf", "note": "In the relaxation up to 14% of a cell's atoms on sites moved by over 0.6 Å, so the lattice has partly rebuilt itself, and the name says only how it began. A relaxation stopped early, with forces of up to 0.28 eV/Å and pressures of up to 0.1 GPa.", "r²SCAN": 180.0, "PBEsol": 168.0, "LDA": 167.0}, {"member": "Ta on sites of Hf", "r²SCAN": 24.9, "PBEsol": 21.0, "LDA": 20.6}, {"member": "Ti on sites of Hf", "note": "In r²SCAN, PBEsol and LDA a higher range of η moves the value by over 20%. Spin–orbit coupling, which these values lack, could matter for so weak a scatterer, as the cells have 5d atoms. We haven't sized it here, but in our other runs it raised some such defects' resistivities in other hosts by half or more.", "r²SCAN": 9.7, "PBEsol": 8.9, "LDA": 8.9}, {"member": "W on sites of Hf", "r²SCAN": 169.0, "PBEsol": 137.0, "LDA": 134.0}, {"member": "vacancies on sites of Hf", "note": "In r²SCAN, PBEsol and LDA the cells differ so much that the value is over 15% unsure. In r²SCAN, PBEsol and LDA the cells have so few levels near the Fermi level that the extrapolation is doubtful. Above about 300 µΩ·cm, localisation and the functionals' too small gaps matter, so the true value may be far higher. It may even be an insulator, for which this method gives a finite value too.", "r²SCAN": 1940.0, "PBEsol": 1710.0, "LDA": 1690.0}, {"member": "vacancies on sites of N", "r²SCAN": 139.0, "PBEsol": 133.0, "LDA": 132.0}], "agreement": {"margin": 2.0, "all methods": {"on_each_member's_sign": {"agree": 17, "disagree": 0}, "on_each_pair's_order": {"agree": 129, "disagree": 2, "too_close_to_tell": 5}}, "PBEsol against r²SCAN": {"on_each_member's_sign": {"agree": 17, "disagree": 0}, "on_each_pair's_order": {"agree": 130, "disagree": 2, "too_close_to_tell": 4}, "mean_difference": -28.8, "mean_absolute_difference_as_percent_of_the_mean_size": 11.9, "mean_absolute_difference_in_changes_between_members_as_percent_of_their_mean_size": 13.5}, "LDA against r²SCAN": {"on_each_member's_sign": {"agree": 17, "disagree": 0}, "on_each_pair's_order": {"agree": 129, "disagree": 2, "too_close_to_tell": 5}, "mean_difference": -31.0, "mean_absolute_difference_as_percent_of_the_mean_size": 12.8, "mean_absolute_difference_in_changes_between_members_as_percent_of_their_mean_size": 14.6}}}]}